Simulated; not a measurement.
{"step": "MoH* + H* → Mo* + H2*", "face": "Mo(111)", "about": "Part of a network of reactions for the thermal atomic layer deposition of Mo on itself. The slab was cut from the crystal at rev-vdW-DF2's lattice (a = 3.149 Å), and is 9.7 Å thick, with its lowest 50% of atoms held. In rev-vdW-DF2 its surface energy is 8% above that of the lowest face that was tried, (110). In rev-vdW-DF2's tests of this slab with Cl, CO and an adatom, a finer k-mesh than the energies' moved an energy of adsorption by up to 0.03 eV (1.5%), a wider cell (where the site was the same) by 0.010 eV (0.6%), and more held layers by 0.06 eV (3.7%), where the percentages are of those energies' mean size.", "method": "Plane-wave PAW DFT in our DFT code. rev-vdW-DF2 made the structures and vibrations, from starts that learned potentials proposed, and r²SCAN+rVV10, optB88-vdW and RPBE are single points on those structures. optB88-vdW is close kin to rev-vdW-DF2, so their agreement shows little, and RPBE has no dispersion, so it binds large fragments too weakly. A star marks what is adsorbed. Each fragment is alone in its cell on a clean face, where a film that grows is crowded and rough. Energies are electronic, with no zero-point energy unless they say so. The slab is Mo84, with its lowest 42 atoms held, in a cell of 1.20 nm² by 25 Å, with a dipole correction. Its k-mesh is 2×2 shifted for structures and 3×3 shifted for energies, which are extrapolated from a Gaussian smearing of 0.2 eV. Each energy had a search for lower electronic states. rev-vdW-DF2's also tested for a magnet, and the other methods have spin only where it found one. Wavenumbers are with the slab held still, so by the reduced mass the stretch of a bond to one of its atoms is too low, by up to about half where that atom is much the lighter. Reactants and products are each at their lowest found, and apart, from runs that aren't among those timed here. For a metal complex that any cycle doses, a whole silane, H2, O2, O3 and N2O, that is only among the forms in which it lands from the gas. Atoms count as bonded within 1.22 times the sum of their covalent radii plus 0.1 Å, and hollows of different stacking aren't told apart.", "search": "The learned potential PET-MAD began 18 scans and 40 guesses with the bonds half made, and refined the lowest, which it also tried at 24 other places. Another learned potential climbed from 32 copies of the lowest tops. DFT tried 2 of the lowest paths, and a lower one may exist. Moves between sites and conformers are taken to be faster than the step. One calculator jumped between all these structures, which is the likely cause of any warning on its trajectory's energy.", "known_errors": ["Against 15 barriers of small molecules on Ru, Rh, Ir and NiAl, derived from measurements (three are those of functionals that match molecular beams, one of them RPBE), the mean absolute error was 0.41 eV (46% of the mean size) in rev-vdW-DF2, 0.50 (55%) in r²SCAN+rVV10, 0.35 (39%) in optB88-vdW and 0.16 (18%) in RPBE. On average rev-vdW-DF2 put the 7 from the gas 0.56 eV (77%) too low, the 5 splittings on the surface 0.29 eV (31%) too low and the 3 recombinations 0.28 eV (22%) too high. In rev-vdW-DF2, 29 differences between them of over 0.2 eV (0.87 on average) were 58% off, and 86% had the right sign. So rev-vdW-DF2 missed our pass mark (0.2 eV and 25%, with differences under 50% off and 85% right in sign). RPBE met it. Trends between faces are barely tested. No measured case had a halogen, a precursor or a large ligand, or was on Mo or a silicide.", "In all 26 whole reactions that were checked against tabulated enthalpies (of metal halides, carbonyls and RuO₄), all four methods put the way from the gaseous precursor to the film too far uphill, by a mean 1.6 to 1.9 eV a molecule (47% to 57% of the mean size). Their spread doesn't show this error, and how it's shared among the steps is unknown.", "A random 162 steps were searched again on PET-MAD alone, about three times as hard and from another seed. In rev-vdW-DF2 its top was over 0.1 eV lower (about 14% of a typical barrier) in 24, and that much higher in 11. Only 10 of the lower ones were converged saddles that lead to the products, and those were at most 0.5 eV lower.", "As a test of the program alone, VASP made r²SCAN+rVV10 single points on the same structures for 1099 steps of smaller fragments without spin. Its barriers differed from our DFT code's by a mean 0.004 eV (0.6% of their mean size), and by at most 0.03."], "outcome": "On the lowest proposed path DFT couldn't converge this step's saddle, so the barrier is only an estimate, which may be too high or too low. The top is no stationary point: DFT relaxed it with its reacting coordinates held where PET-MAD's path was highest, and with springs on any other bond within the adsorbate that was about to part. ", "reaction_energy_eV": {"rev-vdW-DF2": 0.96, "r²SCAN+rVV10": 1.13, "optB88-vdW": 0.96, "RPBE": 0.98, "range": "0.17 eV, 17% of their mean size (0.17 eV without RPBE)", "signs": "agree"}, "in_rev-vdW-DF2": {"apart": {"MoH*": "Mo to 7 Mo; H to 1 Mo", "H*": "H to 2 Mo", "Mo*": "Mo to 7 Mo", "H2*": "H to 1 Mo (×2)"}, "at_the_top": {"bonds_to_the_slab_Å": {"Mo1–Mo(s)": [2.43, 2.65, 2.65, 2.69, 2.99, 3.05, 3.05], "H2–Mo(s)": [1.81], "H3–Mo(s)": [1.86, 2.12]}, "bader_charge_e": -0.55, "bader_charges_e": {"Mo1": -0.13, "H2": -0.22, "H3": -0.2}, "work_function_eV": {"clean": 4.27, "with_it": 4.3}, "d_band_centre_of_the_bonded_atoms_when_clean_eV": -0.18, "largest_move_of_a_slab_atom_Å": 0.16, "wavenumbers_cm-1": "849i 115 120 125 201 535 572 1398 1604", "structure_Å": "Mo1 0.00 0.00 0.87; H2 3.16 -0.70 1.85; H3 4.08 -0.83 1.16; Mo(s) 0.07 -0.02 -1.55; Mo(s) -2.50 0.48 -0.69; Mo(s) 1.79 1.92 -0.68; Mo(s) 0.94 -2.46 -0.67; Mo(s) -1.61 -1.94 0.06; Mo(s) -0.77 2.39 0.05; Mo(s) 2.55 -0.49 0.15; Mo(s) 5.11 -0.98 -0.68"}}, "notes": ["In r²SCAN+rVV10 the top lies below the reactants or the products, so the barrier is only the rise to the higher of those."], "notes_on_the_results": {"doubts": ["The minimum just before the top, with the reactants side by side, lies 0.16 eV below them apart, so the barrier from there is that much higher."]}, "run_times": ["a search for a fragment's poses with the learned potential PET-MAD (86 atoms): 184 s on 16 vCPUs (Intel Xeon).", "a search for a step's saddles with the learned potential PET-MAD (87 atoms): 1,491 s on 16 vCPUs (Intel Xeon).", "rev-vdW-DF2 search for a saddle and its ends in our DFT code, with the learned potential PET-MAD choosing the steps (87 atoms): 3,176 s on 16 vCPUs (AMD EPYC).", "rev-vdW-DF2 relaxation of a slab in our DFT code (84 atoms): 71 s on 16 vCPUs (Intel Xeon).", "rev-vdW-DF2 single point on a slab in our DFT code, with a search for lower electronic states, 3 runs (84 to 87 atoms): 55 to 929 s each on 16 vCPUs (AMD EPYC, Intel Xeon).", "r²SCAN+rVV10 single point on a slab in our DFT code, with a search for lower electronic states, 2 runs (84 to 87 atoms): 183 to 223 s each on 16 vCPUs (AMD EPYC).", "optB88-vdW single point on a slab in our DFT code, with a search for lower electronic states, 2 runs (84 to 87 atoms): 81 to 146 s each on 16 vCPUs (Intel Xeon).", "RPBE single point on a slab in our DFT code, with a search for lower electronic states, 2 runs (84 to 87 atoms): 62 to 168 s each on 16 vCPUs (AMD EPYC, Intel Xeon).", "searches for saddles and their ends with a learned potential, and not DFT (87 atoms): 21 s on one shared H100.", "rev-vdW-DF2 force constants of an adsorbate by finite differences in our DFT code (87 atoms): 1,115 s on 16 vCPUs (Intel Xeon)."]}